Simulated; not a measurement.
{"formula": "LaRu2", "space_group": "R-3m", "property": "relaxed structure and ground state", "method": {"name": "HSEsol", "program": "dft", "in_general": "The crystal is relaxed with density functional theory in a plane-wave PAW code, using HSEsol, a hybrid of PBEsol with a quarter of exact exchange at short range, with spin. DFT starts from a learned potential's guess (PET-MAD or PET-OMat) where that lies near the starting structure, and from the starting structure too where the guess goes far. A few collinear magnetic orders are tried wherever a moment survives, and the relaxation keeps the starting symmetry unless such an order lowers it. All this is at 0 K, for perfectly ordered crystals, without zero-point energy, spin–orbit coupling, a Hubbard U or long-range dispersion forces. Here r²SCAN relaxes each crystal first and searches its magnetic orders. HSEsol then relaxes it again on a coarser k-mesh, and its energy is corrected to the usual mesh by the change that r²SCAN shows between the two. In HSE06, where we tested it, that leaves an error of about 2 meV per atom in an insulator, and up to 20 in a metal. Where both functionals give a crystal no moments and a gap of over 0.15 eV, and r²SCAN shows that the coarser mesh displaces its structure, that is corrected in the same way.", "caveats": ["In a magnetic alloy or element, HSEsol has several states of the d orbitals, and one of lower symmetry may lie below this one. In our tests in HSE06 one did in four of eight such metals, by 0.04 to 0.21 eV per atom.", "HSEsol keeps HSE06's screening length, which HSE06's authors chose partly by its agreement with 13 solids' measured band gaps."]}, "structure": {"cell": {"a": 5.233, "c": 27.892}, "sites": [["La", "6c", 0, 0, 0.0618], ["La", "6c", 0, 0, 0.4373], ["Ru", "6c", 0, 0, 0.2499], ["Ru", "9d", 0.5, 0, 0.5], ["Ru", "9e", 0.5, 0, 0]], "relaxed_in": "HSEsol", "starting_structure": "a measured one from the Crystallography Open Database", "before_relaxation": {"space_group": "Fd-3m", "origin_choice": 2, "cell": {"a": 7.71}, "sites": [["La", "8a", 0.125, 0.125, 0.125], ["Ru", "16d", 0.5, 0.5, 0.5]]}}, "values": {"volume_Å3_per_atom": 18.38, "density_g_per_cm3": 10.27, "formation_energy_eV_per_atom": -0.097, "band_gap_eV": 0.0, "magnetic_order": "ferrimagnetic", "net_spin_moment_μB_per_formula_unit": 0.46, "largest_atomic_spin_moment_μB": 1.02}, "measured": ["Measured at an unlisted temperature, in space group Fd-3m: a = 7.710 Å (Dewees et al., Journal of the Less-Common Metals 86, L9, 1982; COD 1523459). The relaxed volume is 3.8% smaller. The relaxed crystal is less symmetric than the measured one: its cell's shape differs by strains of up to 5.6%, and its atoms are displaced by up to 0.02 Å. The measured crystal has half as many atoms in its primitive cell."], "notes_on_the_results": {"notes": ["Relaxed LaRu₂: space group R-3m, 12 atoms in the primitive cell, 18.38 Å³ per atom, 10.27 g/cm³", "The crystal began in space group Fd-3m with 6 atoms in the primitive cell, and lost some of that symmetry.", "Neighbours: La1 has 12 Ru (3 at 3.08, 6 at 3.13 and 3 at 3.29 Å) and 4 La (3 at 3.24 and 1 at 3.45 Å). La2 has 12 Ru (3 at 3.08, 6 at 3.15 and 3 at 3.27 Å) and 4 La (3 at 3.24 and 1 at 3.50 Å). Ru1 has 6 Ru at 2.77 Å and 6 La at 3.08 Å [icosahedron]. Ru2 has 6 Ru (4 at 2.62 and 2 at 2.77 Å) and 6 La (4 at 3.15 and 2 at 3.29 Å) [icosahedron]. Ru3 has 6 Ru (4 at 2.62 and 2 at 2.77 Å) and 6 La (4 at 3.13 and 2 at 3.27 Å) [icosahedron].", "Formation energy: −0.097 eV per atom, from double hcp La (space group P6_3/mmc) and hcp Ru (space group P6_3/mmc).", "Magnetism: ferrimagnetic, with a net moment of 0.46 μB per formula unit (μ₀M = 0.098 T). Spins are parallel out to 2.62 Å, and opposed in all of the Ru1–Ru3 pairs at 2.77 Å. The moments within atomic spheres, whose radii are about 0.4 of each atom's shortest bond and so grow with it, are La2 −0.06, Ru2 1.02, Ru3 −0.78, Ru1 0.61 μB. This order is the lowest that a search in r²SCAN found from seven collinear starts. In r²SCAN itself, the best order with opposed spins lies 0.6 meV per magnetic atom below parallel spins.", "A second start, with a U on the open shells, didn't converge in at least one of the states that were compared. So a lower state may have been missed, which can lie 0.2 eV per atom below this one. In a magnetic alloy or element, HSEsol has several states of the d orbitals, and one of lower symmetry may lie below this one. In our tests in HSE06 one did in four of eight such metals, by 0.04 to 0.21 eV per atom.", "HSEsol began from r²SCAN's result, and ran on a coarser k-mesh. r²SCAN doesn't end in one state on that mesh and on the usual one, so it can't correct the energy for that mesh, which may leave it off by up to 50 meV per atom.", "r²SCAN had relaxed the crystal to 18.93 Å³ per atom.", "Band gap (HSEsol): none, so it is a metal."], "on_the_method": {"caveats": ["Its ground state is ferrimagnetic by opposed spins, unequal in size or number, on sites that are all alike in the starting structure."]}}, "run_times": {"this_calculation": ["r²SCAN single point, 15 runs: from 3 s (6 atoms, 128 k-points) to 53 s (12 atoms, 216 k-points, spin-polarised, light settings) on 4 vCPUs, summing to 3.5 min.", "r²SCAN single point, 5 runs (12 atoms, spin-polarised): from 8 s (256 k-points, light settings) to 42 s (500 k-points) on 16 vCPUs, summing to 2.1 min.", "r²SCAN relaxation, 2 runs (6 atoms, 7×7×7 k-mesh, spin-polarised): 11 s (4 steps) and 13 s (5 steps) on 4 vCPUs (AMD EPYC).", "r²SCAN relaxation (12 atoms, 512 k-points, spin-polarised, 9 steps): 58 s on 16 vCPUs (AMD EPYC).", "HSEsol single point, 4 runs: from 28 s (6 atoms, 128 k-points) to 17 min (12 atoms, 64 k-points, spin-polarised) on 16 vCPUs, summing to 19 min.", "HSEsol single point, with its SCF unconverged, 2 runs (12 atoms, 64 k-points, spin-polarised): 97 s to 3.8 min each on 16 vCPUs (AMD EPYC).", "HSEsol relaxation, 2 runs: 98 s (6 atoms, 128 k-points, 5 steps) and 36 min (12 atoms, 64 k-points, spin-polarised, 8 steps) on 16 vCPUs.", "r²SCAN single point (12 atoms, 64 k-points, spin-polarised): 24 s on 4 vCPUs (AMD EPYC).", "Together these used 18 vCPU-hours."]}}